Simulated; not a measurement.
{"what": "The least recoil energy that knocks NH₃ off a surface, as in sputtering and in the ion step of plasma atomic layer etching", "surface": "aminated monoclinic HfO₂(001), with 3.8 bridging NH₂ and 3.8 bridging OH per nm², then modified (added HF: 6 in the cell, or 5.7 per nm²)", "kick": "It's given to the group NH₃, led by its N, along the outward normal. All its atoms get the same velocity, whereas a real collision usually hits one. Of a recoil of the N alone, only 82% would be the motion of the group as a whole, so its threshold could be quite different.", "series": "Other records change the material, its ending, the modifier, its coverage, the kicked atoms or the angle.", "method": "Born–Oppenheimer molecular dynamics in plane-wave PAW DFT, with r²SCAN in VASP, a cutoff of 400 eV and no dipole correction. It has Γ alone, Gaussian smearing of 0.08 eV, whose free energy it follows, and the PAW files F, H, Hf_pv, N and O.", "search": "The kicked atoms are given one common velocity, and the rest start still, at 0 K. Velocity Verlet moves them on VASP's forces, with no thermostat and a time step that keeps each move under about 0.1 Å. As bonds stretch, the electrons are solved again from spin-polarised starts, and a lower state is taken. A trial near the threshold then goes back to about where that state became the lower. The energy that it still gains is added to the outward motion of the kicked atoms and their ligands. A trial ends once the leading atom has turned back, or has come clear, with whatever it carries, by 2.5 Å more than the covalent radii's sum and at least 4 Å, or by 0.8 Å less once it's over the whole slab and pulled by under 0.2 eV/Å. One that does neither in 1.6 ps or 700 steps, or that nears the slab's next image, counts as not leaving. One that is clear counts as leaving if it has energy to spare. That is its kinetic energy along the normal, less the binding that remains and the numerical drift of the total energy, of which a hot molecule, or one with atoms that weren't kicked, is charged only its rise's share. The binding comes from the slab and the fragment calculated apart, each neutral and as it stands. Kicks are tried until one that takes it off and one that doesn't lie within 6%. That assumes that a stronger kick never does less, which can fail where the atom runs into others or can take them with it. Where that seemed likely, a weaker kick was tried too.", "limits": "This is one site and one direction, and counts only the first flight. What leaves is taken to be neutral, and the electrons stay in their lowest state that was found. Their total spin is free to change, which a real flight may be too quick for, and would then cost more. There are no vibrations, which would spread the threshold, and no spin–orbit coupling, which would lower it for a heavy open-shell atom. It isn't the ion energy at which sputtering begins, since an ion passes on only part of its energy, and that has to be turned outwards.", "check_against_measurements": "Three thresholds in r²SCAN were checked against electron-beam damage. A threshold's largest part is the energy to free an atom, which was checked by 24 elements' cohesive energies, without zero-point or spin–orbit terms. In r²SCAN those are a mean of 0.36 eV (6%) off, and the differences between elements 0.51 eV (25%), of which 94% have the right sign. The three thresholds meet the marks that were set beforehand, and those differences miss theirs, of 20%. Neither check has a surface of this sort, so it's unchecked.", "slab": "Hf₃₂F₆H₃₀N₈O₆₄, over 106 Å². The slab was cut from the bulk crystal, with 4 trilayers, of which the lowest is held. NH₃ was split on it, at places that were sought with the learned potential PET-MAD and ranked in r²SCAN+rVV10. Its back has the same ending, which is held too. The modified layer is the lowest, in r²SCAN+rVV10 in our DFT code, of those that learned potentials proposed after 13,314 trial structures. A plasma leaves a layer that is less ordered, and often thicker. A search found a rearranged form of the unmodified surface that r²SCAN+rVV10 puts 0.52 eV a cell lower, which wasn't used. Its lattice is r²SCAN+rVV10's, from our DFT code. Its free atoms were relaxed in r²SCAN in VASP, to a largest force of 0.03 eV/Å.", "threshold_in_r²SCAN": {"eV": 0.593, "between_eV": [0.5757, 0.6074], "found": "where the spare energy vanishes, by interpolation", "the_N_leaves_just_above_it_as": "NH₃", "ratio_to_the_frozen_removal_energy": 0.85}, "the_kicked_atoms": {"about": "In r²SCAN, before the kick. Bonds are judged by distance, up to 1.25 times the covalent radii's sum, but none is counted between a compound's cations, and only one for an H on a non-metal. Bader's charges scatter by about 0.1 e between like atoms.", "kicked_mass_Da": 17.0, "depth_of_the_N_under_the_highest_atom_Å": 0.73, "bonds_to_the_rest_Å": "none", "bonds_within_the_group_Å": {"N–H": [1.02, 1.02, 1.03]}, "nearest_contact": "N–H, at 1.74 Å. With no bond by that rule, it may still be held by its charge or by hydrogen bonds.", "Bader_charges_e": {"the_kicked_N": -1.26, "the_whole_group": 0.05}, "the_slab's_gap_on_these_k_points_eV": 4.29}, "frozen_removal_energy": {"about": "The energy to take the kicked atoms far away with every atom frozen, theirs and the slab's, as single points on the r²SCAN structure. The slab and the free atoms are each neutral, and each the lowest that a few starting spins led to. The other methods start from r²SCAN's electronic states, and only rVV10 has long-range dispersion. Nothing relaxes, so it's more than a desorption energy.", "eV": {"r²SCAN": 0.7, "r²SCAN+rVV10": 0.8, "PBEsol": 0.75, "RPBE": 0.42, "HSE06": 0.63}, "the_methods": "agree that it costs energy", "spread_eV": 0.38, "spread_%_of_r²SCAN's": 54.6, "moments_in_r²SCAN_μB": {"free NH₃": 0, "the slab that is left": 0.0}}, "trials_in_r²SCAN": [{"kick_eV": 0.5757, "outcome": "NH₃ comes clear, but would fall back", "after_fs": 175, "steps_calculated": 117, "highest_rise_of_the_group's_centre_Å": 2.49, "kinetic_energy_along_the_normal_eV": 0.06, "binding_that_remains_eV": 0.06, "spare_eV": -0.01, "drift_of_the_total_energy_%_of_the_kick": 1.9}, {"kick_eV": 0.6074, "outcome": "NH₃ leaves", "after_fs": 151, "steps_calculated": 101, "highest_rise_of_the_group's_centre_Å": 2.43, "kinetic_energy_along_the_normal_eV": 0.09, "binding_that_remains_eV": 0.07, "spare_eV": 0.01, "drift_of_the_total_energy_%_of_the_kick": 2.0}, {"kick_eV": 0.7644, "outcome": "NH₃ leaves", "after_fs": 109, "steps_calculated": 73, "highest_rise_of_the_group's_centre_Å": 2.37, "kinetic_energy_along_the_normal_eV": 0.26, "binding_that_remains_eV": 0.07, "spare_eV": 0.17, "drift_of_the_total_energy_%_of_the_kick": 3.3}, {"kick_eV": 1.274, "outcome": "NH₃ leaves", "after_fs": 75, "steps_calculated": 50, "highest_rise_of_the_group's_centre_Å": 2.43, "kinetic_energy_along_the_normal_eV": 0.76, "binding_that_remains_eV": 0.07, "spare_eV": 0.66, "drift_of_the_total_energy_%_of_the_kick": 2.5}], "the_slowest_flight_that_left": {"about": "In r²SCAN, after the kick of 0.6074 eV. The rise, the kinetic energy and the pull are along the normal, for the centre of mass of the kicked atoms with any ligands that hung on them, less any that have broken away. Their moment is that within the PAW spheres, which hold only part of it.", "columns": ["fs", "rise_Å", "kinetic_energy_eV", "the_cell's_potential_energy_eV", "pull_back_eV_per_Å", "moment_μB"], "rows": [[20.8, 0.52, 0.47, 0.14, 0.36, 0.0], [44.8, 1.01, 0.3, 0.31, 0.32, 0.0], [74.8, 1.5, 0.19, 0.41, 0.15, 0.0], [113.8, 2.01, 0.12, 0.47, 0.11, 0.0]], "hardest_pull_eV_per_Å": 0.39, "at_a_rise_of_Å": 0.59, "as_NH₃_comes_clear": {"angle_from_the_normal_deg": 14, "kinetic_energy_of_its_sideways_motion_eV": 0.01, "kinetic_energy_of_its_rotation_and_vibration_eV": 0.01, "kinetic_energy_of_the_slab_eV": 0.02, "largest_move_of_an_atom_of_the_slab_Å": 0.43}}, "tests_of_the_method": {"The frozen removal energy in r²SCAN on a shifted 2×2 mesh": {"eV": 0.69, "difference_eV": 0.0, "difference_%": -0.1}}, "structure": {"about": "In Å, with atoms counted from 0.", "cell": [[10.179, 0.0, 0.0], [0.0, 10.368, 0.0], [0.0, 0.0, 28.5]], "symbols": ["H", "H", "H", "H", "H", "H", "H", "H", "N", "N", "N", "N", "O", "O", "O", "O", "H", "H", "H", "H", "O", "O", "O", "O", "Hf", "Hf", "Hf", "Hf", "Hf", "Hf", "Hf", "Hf", "O", "O", "O", "O", "O", "O", "O", "O", "O", "O", "O", "O", "Hf", "Hf", "Hf", "Hf", "O", "O", "O", "O", "O", "O", "O", "O", "Hf", "Hf", "Hf", "Hf", "O", "O", "O", "O", "O", "O", "O", "O", "Hf", "Hf", "Hf", "Hf", "O", "O", "O", "O", "N", "N", "H", "F", "H", "H", "O", "O", "O", "O", "Hf", "Hf", "Hf", "Hf", "O", "O", "O", "O", "O", "O", "O", "O", "Hf", "Hf", "Hf", "Hf", "O", "O", "O", "O", "O", "O", "O", "O", "Hf", "Hf", "Hf", "Hf", "O", "O", "O", "O", "N", "N", "H", "H", "H", "H", "F", "H", "F", "H", "H", "H", "H", "F", "H", "H", "H", "F", "F", "H", "H", "H"], "positions": [[9.374, 1.047, 2.0], [4.287, 6.232, 2.0], [9.374, 6.232, 2.001], [4.284, 1.05, 2.001], [3.101, 7.232, 2.486], [8.188, 2.046, 2.488], [8.187, 7.23, 2.488], [3.098, 2.048, 2.49], [3.769, 6.544, 2.813], [8.857, 1.359, 2.814], [8.856, 6.543, 2.814], [3.767, 1.36, 2.815], [9.518, 9.146, 3.258], [4.428, 9.146, 3.258], [4.429, 3.962, 3.258], [9.518, 3.962, 3.258], [0.519, 5.203, 3.366], [5.608, 0.019, 3.366], [0.518, 0.019, 3.366], [5.607, 5.203, 3.37], [1.146, 5.924, 3.638], [1.145, 0.739, 3.639], [6.234, 0.739, 3.64], [6.234, 5.924, 3.642], [2.993, 4.974, 4.156], [8.082, 4.974, 4.157], [8.082, 10.158, 4.157], [2.992, 10.158, 4.157], [10.161, 2.412, 4.382], [5.071, 7.597, 4.382], [5.071, 2.412, 4.382], [10.16, 7.596, 4.382], [1.775, 3.385, 4.637], [1.775, 8.568, 4.637], [6.864, 8.569, 4.637], [6.864, 3.384, 4.637], [3.574, 6.424, 5.47], [8.664, 1.239, 5.47], [8.663, 6.423, 5.471], [3.574, 1.24, 5.471], [4.034, 9.083, 5.764], [4.033, 3.896, 5.766], [5.873, 1.689, 6.313], [0.785, 1.689, 6.313], [7.55, 2.779, 6.639], [2.46, 2.777, 6.649], [4.708, 5.401, 7.097], [4.706, 0.223, 7.105], [6.414, 4.303, 7.346], [1.323, 4.303, 7.351], [3.128, 6.514, 8.039], [8.214, 6.518, 8.057], [8.709, 9.024, 8.318], [8.703, 3.839, 8.301], [0.349, 0.869, 8.971], [5.432, 0.87, 8.983], [2.073, 4.963, 9.252], [2.061, 10.133, 9.251], [4.274, 2.389, 9.718], [9.356, 2.382, 9.674], [5.99, 3.438, 9.968], [0.888, 3.454, 9.966], [2.703, 6.482, 10.612], [2.678, 1.278, 10.661], [8.253, 9.169, 10.889], [3.197, 9.147, 10.861], [4.968, 6.937, 11.615], [4.952, 1.728, 11.651], [6.772, 2.7, 11.875], [6.702, 7.993, 11.842], [8.856, 0.271, 12.371], [3.717, 0.204, 12.294], [7.905, 3.802, 13.327], [5.568, 9.57, 12.587], [2.158, 6.356, 13.111], [7.194, 6.453, 13.178], [13.641, 7.856, 15.73], [4.492, 11.361, 14.398], [6.199, 10.292, 12.891], [9.758, 0.648, 14.134], [14.022, 7.022, 15.264], [8.102, 3.445, 14.239], [-1.055, 14.267, 5.764], [-1.057, 9.079, 5.766], [0.784, 6.873, 6.312], [-4.306, 6.874, 6.313], [2.46, 7.963, 6.639], [-2.629, 7.961, 6.649], [-0.382, 10.585, 7.097], [-0.384, 5.407, 7.105], [1.324, 9.487, 7.346], [-3.766, 9.487, 7.351], [-1.961, 11.698, 8.039], [3.124, 11.702, 8.057], [3.619, 14.208, 8.318], [3.614, 9.023, 8.301], [-4.741, 6.053, 8.972], [0.343, 6.055, 8.983], [-3.016, 10.147, 9.252], [-3.029, 15.318, 9.251], [-0.816, 7.573, 9.719], [4.267, 7.566, 9.675], [0.9, 8.622, 9.969], [-4.202, 8.638, 9.966], [-2.386, 11.666, 10.611], [-2.412, 6.462, 10.661], [3.163, 14.353, 10.888], [-1.892, 14.331, 10.861], [-0.121, 12.122, 11.614], [-0.137, 6.912, 11.651], [1.683, 7.884, 11.876], [1.613, 13.177, 11.841], [3.766, 5.455, 12.371], [-1.372, 5.388, 12.295], [2.816, 8.987, 13.327], [0.479, 14.754, 12.587], [-2.932, 11.54, 13.111], [2.104, 11.637, 13.177], [8.511, 13.018, 15.728], [-0.596, 16.543, 14.399], [-1.016, 17.466, 14.522], [9.15, 13.33, 16.455], [1.11, 15.476, 12.891], [1.37, 11.162, 13.612], [4.667, 5.829, 14.134], [-0.911, 15.948, 15.162], [0.397, 9.407, 12.433], [0.423, 16.631, 14.437], [8.942, 12.207, 15.266], [3.019, 8.632, 14.239], [7.67, 12.689, 16.195], [7.995, -1.459, 13.322], [12.83, 7.563, 16.27], [4.075, 12.286, 14.516], [14.342, 8.17, 16.396], [5.486, 4.223, 12.432], [2.906, 3.724, 13.321], [6.46, 5.977, 13.612], [14.352, 10.769, 15.162], [-4.668, 11.446, 14.436]], "held_atoms": [0, 1, 2, 3, 4, 5, 6, 7, 8, 9, 10, 11, 12, 13, 14, 15, 16, 17, 18, 19, 20, 21, 22, 23, 24, 25, 26, 27, 28, 29, 30, 31, 32, 33, 34, 35, 36, 37, 38, 39], "kicked_atoms": [76, 80, 132, 134], "direction_of_the_kick": [0, 0, 1], "moves_of_over_0.2_Å_by_the_end_of_the_trial_at_0.6074_eV": {"N 76": [0.17, 0.09, 2.46], "H 80": [-0.12, 0.32, 2.11], "H 129": [0.22, -0.27, -0.25], "H 132": [-0.01, 0.42, 2.14], "H 134": [-0.08, -0.72, 2.57]}}, "run_times": ["r²SCAN relaxation in VASP (140 atoms): 782 s on 32 vCPUs (Intel Xeon).", "single point in VASP (r²SCAN), 8 runs (136 to 140 atoms): 85 to 305 s each on 32 vCPUs (AMD EPYC, Intel Xeon).", "single points of a free atom or molecule in VASP, in several spin states (r²SCAN), 5 runs (4 atoms): 36 to 51 s each on 16 vCPUs (AMD EPYC, Intel Xeon).", "a leg of a r²SCAN trajectory in VASP, 4 runs (140 atoms): 1,088 to 2,985 s each on 32 vCPUs (AMD EPYC, Intel Xeon).", "single points in VASP (r²SCAN, r²SCAN+rVV10, PBEsol, RPBE), 2 runs (136 to 140 atoms): 426 to 431 s each on 32 vCPUs (AMD EPYC).", "single points of a free atom or molecule in VASP, in several spin states (r²SCAN, r²SCAN+rVV10, PBEsol, RPBE) (4 atoms): 71 s on 16 vCPUs (AMD EPYC).", "r²SCAN single point in VASP, with Bader's charges by critic2 (140 atoms): 158 s on 32 vCPUs (Intel Xeon).", "single points in VASP (r²SCAN, HSE06), 2 runs (136 to 140 atoms): 860 to 894 s each on 32 vCPUs (AMD EPYC).", "single points of a free atom or molecule in VASP, in several spin states (r²SCAN, HSE06) (4 atoms): 53 s on 16 vCPUs (AMD EPYC)."]}